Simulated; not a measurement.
{"property": "formation energy and charge levels of a defect in a 2D semiconductor or insulator", "host": "monolayer MoSSe (Janus 2H)", "formula": "MoSSe", "defect": "an adatom of Bi on the Se face", "symbol": "Bi_ad", "series": ["Adatoms on the Se face, in monolayer MoSSe, with what is put in changing", "Monolayers with Bi as an adatom, with the host changing"], "method": "Plane-wave PAW DFT in our DFT code, on a free-standing monolayer that repeats only in its plane, with no symmetry and no vibrations. r²SCAN+rVV10 made 107 rough relaxations in a cell of 48 sites at one k-point, from different sites, remade bonds, random moves and net spins, and from the lowest neutral shapes among 120 relaxations in a learned potential. The search had no starts from the learned potential PET-MAD. In 3,051 other cases its starts gave a neutral form over 0.1 eV (4% of a typical gap) below the other first starts' in 1.0%, and such a form of another defect in 2.4%. That test covered only neutral states. r²SCAN+rVV10 relaxed the lowest few at each charge in the main cell of 108 sites at Γ, and HSE06, which has no dispersion here, relaxed the lowest few of those, and each charge's shape at the next. r²SCAN+rVV10 also tried HSE06's lowest. rev-vdW-DF2 relaxed only r²SCAN+rVV10's lowest, or failing that HSE06's. Each of these three functionals has its own lattice, which is held. Forces were brought under 0.025 eV/Å. The charges from −2 to +2 were tried. The screened hybrid is a single point on HSE06's structure. It is r²SCAN with a share of exact exchange that follows the sheet's calculated screening, from 6% at short range to 100% at long range. Spin–orbit coupling is only in the values that name it, which are single points with any moment along the normal. Each listed charge's lowest state in the main cell was tested by our DFT code's search for lower electronic states. A charged cell is corrected to a lone defect by our own form of the dielectric-slab correction (after Komsa and others, Phys. Rev. X 4, 031044), with r²SCAN+rVV10's static polarisabilities and the far atoms' potentials.", "lab_check_and_known_error": "This kind missed its lab check for levels, sites and ionisation energies, and passed it for the type of doping. The levels were measured by tunnelling in Mo and W dichalcogenides on substrates, while these sheets are free, and are themselves uncertain by 0.1 to 0.35 eV. With spin–orbit shifts added, HSE06's one-electron levels missed 21 measured depths by 0.30 eV on average (14% of the gap, against a mark of 10%), mostly by being shallower, and ordered 87% of clearly different pairs rightly. Its charge transition levels missed 12 by 0.29 eV (15%), the screened hybrid's by 0.27 (14%), and both ordered only 55% rightly. HSE06 had the measured type of doping in 24 of 26 cases, and the site, shape or spin in 10 of 14, some of them measured on thicker crystals, and two hosts' ionisation energies missed by 3% on average. Before doubtful measurements were set aside those were 25 of 29, 10 of 15 and, for three hosts, 6%. No formation energy was checked against a measurement. In r²SCAN+rVV10, and mostly in Mo and W dichalcogenides, a cell about twice as large moved formation energies and levels by 0.02 eV on average (under 1% of the mean energy or gap), though a shallow carrier's can move by 0.2. In that functional VASP repeated 49 formation energies to 0.02 eV on average (0.7% of their mean size), and 99 levels to under 0.01 eV (0.3% of the gap). In 59 cases from across this kind, a search with three times the starts found an HSE06 state that was over 0.1 eV lower (4% of a typical gap) at 10 of 195 charges, by up to 0.85 eV, though at none in a Mo or W dichalcogenide.", "definitions": "A defect counts as named while its guests stay near their sites and no other atom leaves its own by most of a bond. Other defects of the same atoms, such as swaps, weren't searched in full. Charge transition levels are thermodynamic, between the lowest shapes and spins found at each charge, and include the weakly screened energy of charging a sheet in vacuum. Of the band gaps, only the screened hybrid's and G₀W₀'s have that energy too, so a level just beyond another method's edge (a negative depth) can be inside a free sheet's gap. The screened hybrid's depths can be a few tenths of an eV too large, as its gap is mostly wider than G₀W₀'s and lacks spin–orbit coupling. A substrate or a dielectric would narrow the gap, and make donors and acceptors shallower. A carrier spreads over the cell if its mean weight on the outer half of the atoms is over 60% of that on all. A charge that is only such a carrier isn't counted, and a method that doesn't hold a charge has no value for its levels. A defect that is positive at mid-gap acts as a donor, and one that is negative as an acceptor, while a neutral one may still be a deep trap. There two charges are given where a level lies within 0.1 eV, and a neutral defect's spread carrier counts as given up. The screening length is 2π times the in-plane polarisability. One-electron levels are Kohn–Sham eigenvalues above that method's valence band, aligned by the far atoms with no charge correction. They're among the ten bands on either side of the last filled one, less those that spread over the cell. Without spin or spin–orbit coupling each holds two electrons. HSE06's solid reservoirs have r²SCAN+rVV10's cells, which are scaled to its own minimum unless they hold layers, chains or molecules. In a limit that is rich in one of the host's elements, the monolayer sets the other's, and no further compound is considered. A method in which the monolayer is unstable against its elements has no such limits. Heights count from the bent sheet, and nearest atoms are in Å from the defect's middle, with z along the normal. Moments are Hirshfeld's. A small v is a vacancy.", "notes": ["Bi_ad(+1) ended with other moments in r²SCAN+rVV10 with spin–orbit coupling than it started with.", "Bi_ad(0) has its shortest bond at 3.59 Å in r²SCAN+rVV10, which has dispersion, against HSE06's 3.90.", "Bi_ad(-1) has another spin within 0.05 eV in HSE06, so its spin is undecided.", "At the charge +2, HSE06 didn't hold a further hole at the defect.", "At the charge -2, r²SCAN+rVV10 didn't hold a further electron at the defect."], "host_values": {"vacuum": "Energies count from the mean of the two faces' vacuum levels. In HSE06 that of the S face, at positive z, lies 0.78 eV above the Se face's.", "lattice_constants_Å": {"HSE06": [3.215], "r²SCAN+rVV10": [3.237], "rev-vdW-DF2": [3.236]}, "bonds_in_HSE06_Å": {"Mo–S": [2.4], "Mo–Se": [2.5]}, "band_gap_eV": {"HSE06": 2.1, "screened hybrid": 2.59, "r²SCAN+rVV10": 1.67, "rev-vdW-DF2": 1.61, "r²SCAN+rVV10 with spin–orbit coupling": 1.6, "G₀W₀ from r²SCAN, on HSE06's structure": 2.33}, "valence_band_from_the_vacuum_eV": {"HSE06": -6.07, "screened hybrid": -6.33, "r²SCAN+rVV10": -5.88, "rev-vdW-DF2": -5.86, "r²SCAN+rVV10 with spin–orbit coupling": -5.82}, "static_screening_length_in_r²SCAN+rVV10_Å": 46.3, "formation_energy_eV_per_formula_unit": {"HSE06": -2.58, "r²SCAN+rVV10": -2.38, "rev-vdW-DF2": -2.23}}, "formation_energy_when_neutral_eV": {"from solid Bi (R-3m)": {"HSE06": 2.24, "r²SCAN+rVV10": 2.23, "rev-vdW-DF2": 2.4}}, "energy_released_as_the_free_neutral_atom_joins_the_sheet_eV": {"HSE06": 0.06, "r²SCAN+rVV10": 0.31, "rev-vdW-DF2": 0.38}, "charge_with_the_Fermi_level_at_mid_gap": {"HSE06": "0", "screened hybrid": "0", "r²SCAN+rVV10": "0", "rev-vdW-DF2": "0"}, "charges_stable_within_the_gap": {"HSE06": [1, 0], "screened hybrid": [1, 0]}, "charge_transition_levels": [{"transition": "(+1/0)", "from_the_vacuum_eV": {"HSE06": -5.68, "screened hybrid": -5.72, "r²SCAN+rVV10": -5.66, "rev-vdW-DF2": -5.65, "r²SCAN+rVV10 with spin–orbit coupling": -5.65}, "above_the_valence_band_eV": {"HSE06": 0.38, "screened hybrid": 0.62, "r²SCAN+rVV10": 0.22, "rev-vdW-DF2": 0.21, "r²SCAN+rVV10 with spin–orbit coupling": 0.17}, "below_the_conduction_band_eV": {"HSE06": 1.72, "screened hybrid": 1.98, "r²SCAN+rVV10": 1.45, "rev-vdW-DF2": 1.4, "r²SCAN+rVV10 with spin–orbit coupling": 1.43}}, {"transition": "(0/-1)", "from_the_vacuum_eV": {"HSE06": -3.73, "screened hybrid": -3.74, "r²SCAN+rVV10": -3.89, "rev-vdW-DF2": -4.37, "r²SCAN+rVV10 with spin–orbit coupling": -3.88}, "above_the_valence_band_eV": {"HSE06": 2.33, "screened hybrid": 2.6, "r²SCAN+rVV10": 1.99, "rev-vdW-DF2": 1.49, "r²SCAN+rVV10 with spin–orbit coupling": 1.93}, "below_the_conduction_band_eV": {"HSE06": -0.23, "screened hybrid": -0.01, "r²SCAN+rVV10": -0.32, "rev-vdW-DF2": 0.12, "r²SCAN+rVV10 with spin–orbit coupling": -0.33}}], "agreement_of_the_methods": "HSE06, r²SCAN+rVV10 and rev-vdW-DF2 agree on the sign of the formation energy from the elements, and span 0.17 eV, or 7% of the largest. HSE06, screened hybrid, r²SCAN+rVV10 and rev-vdW-DF2 agree on its charge at mid-gap. From the vacuum, the 4 functionals' (+1/0) levels span 0.07 eV, or 3% of HSE06's gap. From the vacuum, the 4 functionals' (0/-1) levels span 0.64 eV, or 30% of HSE06's gap.", "states": [{"charge": 1, "method": "HSE06", "net_spin_μB": 2, "structure": "One Bi lies 2.62 Å beyond the sheet's outer plane of atoms, in line with a site of Se along the normal, with 1 Se at 2.69 Å.", "largest_moments_μB": ["Bi 1.76"], "Bader_charges_e": ["Bi +0.58"], "one_electron_levels_in_the_gap_eV": {"HSE06": ["1.44: up, empty, 44% on Bi, 27% on Mo, 24% on Se, 6% on S", "1.11 (×2): down, empty, 70% on Bi, 14% on Se, 13% on Mo", "1.82: down, empty, 35% on Bi, 34% on Mo, 24% on Se, 7% on S"], "r²SCAN+rVV10 with spin–orbit coupling": ["0.34 (×2): empty", "1.37 (×2): empty"]}, "charge_correction_eV": 0.94, "nearest_atoms": ["Bi 0.00 0.00 -4.23", "Se 0.00 0.00 -1.54", "Se 3.23 0.00 -1.61", "Se 1.61 -2.80 -1.61", "Se 1.62 2.80 -1.61", "Se -1.62 -2.80 -1.61", "Se -1.62 2.80 -1.61", "Se -3.24 0.00 -1.61"]}, {"charge": 0, "method": "HSE06", "net_spin_μB": 3, "structure": "One Bi lies 3.44 Å beyond the sheet's outer plane of atoms, in a hollow, with 3 Se at 3.91 Å. No covalent bond's length joins the Bi to the sheet.", "largest_moments_μB": ["Bi 2.76"], "Bader_charges_e": ["Bi +0.06"], "one_electron_levels_in_the_gap_eV": {"HSE06": ["0.18: up, filled, 63% on Bi, 19% on Mo, 13% on Se, 5% on S"], "r²SCAN+rVV10 with spin–orbit coupling": ["0.07: filled", "0.73: filled"]}, "nearest_atoms": ["Bi 0.00 0.00 -5.04", "Se 1.61 0.93 -1.60", "Se -0.01 -1.86 -1.60", "Se -1.62 0.93 -1.60", "Se 3.21 -1.86 -1.60", "Se -0.01 3.72 -1.60", "Se -3.22 -1.86 -1.60"], "next_states_found": [{"higher_by_eV": {"HSE06": 0.31}, "net_spin_μB": 1, "structure": "One Bi lies 2.60 Å beyond the sheet's outer plane of atoms, in line with a site of Se along the normal, with 1 Se at 2.64 Å."}]}, {"charge": -1, "method": "HSE06", "net_spin_μB": 0, "structure": "One Bi lies 2.53 Å beyond the sheet's outer plane of atoms, in line with a site of Se along the normal, with 1 Se at 2.55 Å.", "Bader_charges_e": ["Bi -0.10"], "one_electron_levels_in_the_gap_eV": {"HSE06": ["1.36 (×2): filled, 60% on Bi, 19% on Mo, 16% on Se"], "r²SCAN+rVV10 with spin–orbit coupling": ["0.46 (×2): filled", "1.40 (×2): filled"]}, "charge_correction_eV": 0.84, "nearest_atoms": ["Bi 0.00 0.00 -4.12", "Se 0.01 0.00 -1.57", "Se -3.19 0.00 -1.60", "Se -1.60 2.76 -1.60", "Se 1.62 2.76 -1.60", "Se -1.58 -2.78 -1.60", "Se 1.60 -2.78 -1.60", "Se 3.21 0.00 -1.60"], "next_states_found": [{"higher_by_eV": {"HSE06": 0.04}, "net_spin_μB": 2, "structure": "One Bi lies 2.82 Å beyond the sheet's outer plane of atoms, in a hollow, with 3 Se at 3.34 Å."}]}], "lowest_neutral_shapes_of_the_search": [{"method": "r²SCAN+rVV10, roughly, in the small cell", "above_the_lowest_eV": 0.0, "net_spin_μB": 3, "structure": "One Bi lies 3.04 Å beyond the sheet's outer plane of atoms, in a hollow, with 3 Se at 3.57 Å."}, {"method": "r²SCAN+rVV10, roughly, in the small cell", "above_the_lowest_eV": 0.26, "net_spin_μB": 1, "structure": "One Bi lies 2.59 Å beyond the sheet's outer plane of atoms, in line with a site of Se along the normal, with 1 Se at 2.63 Å."}, {"method": "r²SCAN+rVV10, roughly, in the small cell", "above_the_lowest_eV": 0.43, "net_spin_μB": 1, "structure": "One Bi lies 2.75 Å beyond the sheet's outer plane of atoms, in a hollow, with 3 Se at 3.30 (×2) and 3.34 Å."}], "run_times": ["r²SCAN+rVV10 single point in our DFT code (48 atoms): 18 s on 4 vCPUs (AMD EPYC).", "r²SCAN+rVV10 rough relaxations of the search, up to eight in turn, in our DFT code, 19 runs (49 atoms): 118 to 9,243 s each on 4 vCPUs (AMD EPYC 9755).", "relaxations with a learned potential, and not DFT (49 atoms): 2 s on one shared H100.", "r²SCAN+rVV10 single point in our DFT code, 5 runs (108 to 109 atoms): 32 to 165 s each on 16 vCPUs (AMD EPYC, AMD EPYC 9755).", "r²SCAN+rVV10 relaxation in our DFT code, 9 runs (109 atoms): 105 to 450 s each on 16 vCPUs (AMD EPYC 9755).", "HSE06 single point in our DFT code (108 atoms): 18 s on one H200.", "HSE06 relaxation in our DFT code, 9 runs (109 atoms): 13 to 38 s each on one H100.", "HSE06 search for a lower electronic state in our DFT code, 4 runs (109 atoms): 30 to 50 s each on one H100.", "r²SCAN+rVV10 search for a lower electronic state in our DFT code, 4 runs (109 atoms): 232 to 827 s each on 16 vCPUs (AMD EPYC 9755, Intel Xeon 6975P-C).", "screened hybrid single point in our DFT code (108 atoms): 24 s on one H200.", "screened hybrid single point with a search for a lower electronic state in our DFT code, 3 runs (109 atoms): 43 to 92 s each on one H100.", "rev-vdW-DF2 single point in our DFT code (108 atoms): 30 s on 16 vCPUs (AMD EPYC).", "rev-vdW-DF2 relaxation with a search for a lower electronic state in our DFT code, 3 runs (109 atoms): 96 to 321 s each on 16 vCPUs (AMD EPYC 9755).", "r²SCAN+rVV10 spin–orbit single point in our DFT code (108 atoms): 14 s on one H200.", "r²SCAN+rVV10 spin–orbit single point with a search for a lower electronic state in our DFT code, 3 runs (109 atoms): 20 to 74 s each on one H100."]}